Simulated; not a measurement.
{"formula": "NiWO4", "space_group": "P2/c", "property": "the electronic and static permittivities, Born charges and optical vibrations at Γ", "method": {"name": "the dielectric response, starting from the crystal as relaxed in r²SCAN+rVV10", "program": "our DFT code", "run_in": "PBEsol+U", "as_run": ["Perturbation theory here doesn't take r²SCAN+rVV10 with spin, so the crystal was relaxed again in PBEsol+U, with a U of 6.2 eV on Ni and 6.2 eV on W. Its cell is then 2.2% larger, and its gap on the k-mesh is 3.08 eV."], "in_general": "Perturbation theory gives the electronic permittivity and Born charges, without dispersion corrections. Where it can't take the ground state's functional, the crystal is relaxed in another. Harmonic vibrations give the ions' part. Against measurements, r²SCAN's electronic permittivity was typically 5% off (HSE06's 2%), at worst 31% high or 66% low, and the top frequency 3%. Across 120 crystals, r²SCAN's static permittivity was typically 4% off below 20, and 21% above. Our DFT code gives the electrons' response and force constants. A repeat uses VASP. Our own scripts take slopes where VASP gives only forces or Berry phases, impose symmetry and sum rules, find the modes, and apply Gonze and Lee's formulas.", "caveats": ["In our tests on other crystals, without a U, PBEsol's electronic permittivity was typically 10% above measurement, and more at narrow gaps."]}, "notes": ["Our DFT code calculated the response to a field and the vibrations at Γ by perturbation theory in PBEsol+U, for the relaxed crystal, in its magnetic order."], "values": {"electronic_permittivity": 5.44, "static_permittivity": 15.3, "refractive_index": 2.332, "birefringence": 0.145, "lowest_optical_vibration_at_Γ_in_cm⁻¹": 101, "highest_vibration_at_Γ_without_the_longitudinal_shift_in_cm⁻¹": 880, "highest_vibration_at_Γ_with_the_longitudinal_shift_in_cm⁻¹": 885}, "structure": {"cell": {"a": 4.562, "b": 5.642, "c": 4.889, "beta": 89.73}, "sites": [["Ni", "2e", 0, 0.1566, 0.25], ["W", "2f", 0.5, 0.6804, 0.25], ["O", "4g", 0.2409, 0.1208, 0.5944], ["O", "4g", 0.2777, 0.3916, 0.0697]], "relaxed_in": "r²SCAN+rVV10", "starting_structure": "a measured one from the Crystallography Open Database"}, "notes_on_the_results": {"notes": ["Perturbation theory here doesn't take r²SCAN+rVV10 with spin, so the crystal was relaxed again in PBEsol+U, with a U of 6.2 eV on Ni and 6.2 eV on W. Its cell is then 2.2% larger, and its gap on the k-mesh is 3.08 eV. In our tests on other crystals, without a U, PBEsol's electronic permittivity was typically 10% above measurement, and more at narrow gaps.", "Electronic permittivity ε∞, with the ions held: 5.21 along b, and from 5.22 to 5.89 in the plane of a and c, with a mean of 5.44. Well below the gap and above the vibrations, the mean gives a refractive index of 2.332, and the birefringence is 0.145.", "Born charges in e, as means over directions: Ni +2.64 (principal values +2.34, +2.51 and +3.08), W +6.54 (principal values +5.37, +6.27 and +7.96), O1 −2.21 (principal values −4.24, −1.46 and −0.93), O2 −2.38 (principal values −3.81, −2.36 and −0.97).", "Static permittivity, with the ions free and the cell held: 12.7 along b, and from 12.4 to 20.7 in the plane of a and c, with a mean of 15.3. Of the 9.82 that the ions add to the mean, 1.66 comes from the vibration at 261 cm⁻¹ (kinetic energy 57% O, 30% Ni and 12% W), 1.45 from that at 311 cm⁻¹ (68% O and 30% Ni) and 1.20 from that at 542 cm⁻¹ (89% O and 11% W). The lowest vibration that adds 0.1 or more is at 180 cm⁻¹ (50% Ni, 27% O and 23% W), and adds 0.25. The polar vibrations' mean frequency, weighted by what each adds and taken over inverse squares, is 303 cm⁻¹.", "Optical vibrations at Γ, without the longitudinal shift, run from 101 to 880 cm⁻¹, and number 33. The lowest one's kinetic energy is 88% W, and the highest one's 97% O. With the field that a long polar wave brings, the highest frequency in any direction is 885 cm⁻¹."]}, "run_times": {"this_calculation": ["Our DFT code, PBEsol+U single point (24 atoms, 36 k-points, spin-polarised): 17 s on 4 vCPUs (Intel Xeon).", "Our DFT code, PBEsol+U single point (24 atoms, 150 k-points, spin-polarised): 24 s on 16 vCPUs (Intel Xeon).", "Our DFT code, PBEsol+U relaxation (24 atoms, 36 k-points, spin-polarised, 6 steps): 62 s on 16 vCPUs (Intel Xeon).", "Our DFT code, PBEsol+U single point with band energies, 3 runs (24 atoms, 150 k-points, spin-polarised): from 31 s (bands at 10 k-points) to 72 s (bands at 93 k-points) on 16 vCPUs, summing to 2.5 min.", "Our DFT code, PBEsol+U DFPT Γ-point phonons, permittivity and Born charges with their ground state (24 atoms, 36 k-points, 144-point k-mesh for the field's response in a reduced basis, spin-polarised): 17 min on 16 vCPUs (AMD EPYC).", "Together these used 5.6 vCPU-hours."]}}